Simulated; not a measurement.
{"film": "amorphous As₂Se₃", "gas": "NH₃", "method": "Plane-wave PAW DFT in VASP 6.6.1, at Γ, in fixed periodic cells with one neutral molecule or atom of the gas. The learned potential PET-MAD-S 1.6, with D3, proposed the sites and paths, and chose the optimiser's steps. Any structure here was then relaxed on r²SCAN+rVV10's own forces, with a cutoff of 400 eV and VASP's standard PAW datasets for most non-metals. Those settings also gave the vibrations, and leave multiple bonds such as N₂'s about 1% too long. Energies are single points at those structures, with more accurate datasets and a cutoff of 600 eV, in r²SCAN+rVV10, rev-vdW-DF2, PBE0-D3(BJ) and r²SCAN. The last lacks long-range dispersion, and any of them may prefer another site or path than the first's. Spin is assumed to be absent. Energies have no zero-point or thermal term, unless they say so.", "cells": "The film is modelled by 6 periodic cells, with no surface, which were chosen from 10 for a low energy and a wide gap. First a learned NEP potential quenched them from the melt at a median of about 0.5 K/ps under 0.3 GPa, and the learned PET-MAD-S 1.6 annealed those. r²SCAN, in an earlier build of our DFT code, then aged each by keeping whichever of over 100 local disturbances lowered it, and r²SCAN+rVV10 relaxed it to zero stress. This case tried 5 of them, with their atoms relaxed again in VASP.", "check_against_measurements": "This case has no verdict of its own. r²SCAN+rVV10's medians, with zero-point energy, were compared with measurements by marks that were set beforehand. For He, Ne, H₂, O₂, Ar and N₂ in plain, melt-quenched amorphous SiO₂ they're 0.07 eV from silica glass's heats of solution on average, and five bind too strongly. That passes the mark of 0.1 eV, but is 64% of their mean size, so it shows little more than that they're small. SiO₂ of ordinary density that was built by bond switching does the same.", "known_errors": "These are in r²SCAN+rVV10, with percentages of the values' mean size. A case's cells scatter by 0.12 eV (33%) on average, as a standard deviation, so a median of five is itself rough. In cells of 22 films, nearly all of light elements, eight k-points, relaxing at the final settings, or single points in a second code (our DFT code) each moved the value by at most 0.006 eV (under 2%) on average, as did eight copies of the cell with one molecule, in the learned potential. A harder search from another seed found a site more than 0.05 eV lower in 1 of 30 cells, by 0.38 eV (57% of that one).", "film_alone": {"atoms_in_a_cell": {"As": 42, "Se": 63}, "density_g_per_cm3": 4.41, "median_gap_at_Γ_eV": {"r²SCAN+rVV10": 1.4, "rev-vdW-DF2": 1.16, "PBE0-D3(BJ)": 2.58, "r²SCAN": 1.42}}, "definitions": "A cell's energy of solution is that of moving one molecule or atom from the vacuum to the lowest site found in that cell, and is negative where it binds. The gas has to stay whole, with no new covalent bond, though it may bind to a metal's ion, and H₂O, NH₃, HF and H₂ to any cation. The potential relaxed it from dozens of starts in each cell, and r²SCAN+rVV10 from the lowest few of those. A real film also has rare sites that cells so small lack, which could hold the first of a gas more tightly. The gas's vibrations are harmonic, with the film held. One whose force constant is negative or under 0.05 eV/Å² is listed as soft, and is raised to that wherever it's used. The film's strain energy is that of its atoms as they stand, with the gas taken away, minus the relaxed film's. Two of the film's atoms count as bonded up to 0.33 Å beyond their covalent radii's sum, but not a metal to a metal, Si or Ge, nor two cations that only share an edge. A bond is listed as broken or made only if their distance also changes by more than 0.5 Å.", "cells_with_a_value": 5, "free_gas_in_r²SCAN+rVV10": {"bonds_Å": [1.017, 1.017, 1.018], "wavenumbers_per_cm": [1030, 1650, 1650, 3460, 3580, 3580]}, "median_energy_of_solution_eV": {"r²SCAN+rVV10": -0.6, "rev-vdW-DF2": -0.57, "PBE0-D3(BJ)": -0.64, "r²SCAN": -0.36}, "methods_with_dispersion_agree": {"on_the_sign": true, "spread_eV": 0.07, "as_a_percent_of_r²SCAN+rVV10's": 12}, "r²SCAN+rVV10's_median_with_the_gas's_zero-point_energy_eV": -0.51, "by_cell": {"cell 1": {"energy_above_the_free_gas_eV": {"r²SCAN+rVV10": -0.56, "rev-vdW-DF2": -0.54, "PBE0-D3(BJ)": -0.58, "r²SCAN": -0.31}, "r²SCAN+rVV10": {"zero-point_energy_above_the_free_gas's_eV": 0.08, "gas's_wavenumbers_per_cm": [120, 150, 190, 220, 430, 440, 1080, 1590, 1620, 3380, 3490, 3530], "gas's_bonds_Å": [1.021, 1.022, 1.023], "nearest_contacts_Å": "N···As 2.50, H···Se 2.73, H···Se 2.76, H···As 3.07, H···Se 3.15, H···Se 3.18", "gas's_Bader_charge": 0.08, "from_its_centre_to_the_untouched_film's_nearest_atom_Å": 2.56, "film's_largest_move_Å": "Se 0.42", "film's_strain_energy_eV": 0.15, "film's_bonds_changed": "none", "gas's_atoms_from_its_centre_Å": "N 0.04 -0.02 -0.05; H 0.64 0.44 0.63; H -0.66 0.65 -0.37; H -0.46 -0.78 0.42", "film's_atoms_within_4_Å_of_that_centre": "As 1.36 -1.13 -1.86; Se -0.87 -1.31 -2.86; Se 1.97 1.13 -2.35; Se -0.55 -3.49 -0.10; As 0.00 3.52 0.52; Se -2.92 1.19 1.77; Se -2.31 2.11 -1.98; As 1.84 -1.95 2.59"}}, "cell 2": {"energy_above_the_free_gas_eV": {"r²SCAN+rVV10": -0.54, "rev-vdW-DF2": -0.49, "PBE0-D3(BJ)": -0.56, "r²SCAN": -0.29}, "r²SCAN+rVV10": {"zero-point_energy_above_the_free_gas's_eV": 0.08, "gas's_wavenumbers_per_cm": ["soft", 120, 180, 210, 420, 460, 1080, 1600, 1610, 3400, 3520, 3540], "gas's_bonds_Å": [1.02, 1.021, 1.022], "nearest_contacts_Å": "N···As 2.64, H···Se 2.83, H···Se 2.96, H···Se 2.98, H···Se 3.00, H···Se 3.00", "gas's_Bader_charge": 0.06, "from_its_centre_to_the_untouched_film's_nearest_atom_Å": 2.97, "film's_largest_move_Å": "Se 0.30", "film's_strain_energy_eV": 0.12, "film's_bonds_changed": "none", "gas's_atoms_from_its_centre_Å": "N -0.06 -0.01 0.00; H 0.40 -0.88 -0.26; H 0.21 0.70 -0.68; H 0.29 0.28 0.91", "film's_atoms_within_4_Å_of_that_centre": "As -2.68 -0.25 -0.22; Se -2.22 -0.75 2.13; Se -2.52 2.14 -0.19; Se 3.27 0.03 0.69; Se -1.03 0.49 -3.21; Se 1.16 -2.34 2.24; Se 2.63 -2.51 -1.32; Se -0.11 1.06 3.80"}}, "cell 3": {"energy_above_the_free_gas_eV": {"r²SCAN+rVV10": -0.74, "rev-vdW-DF2": -0.6, "PBE0-D3(BJ)": -0.82, "r²SCAN": -0.49}, "r²SCAN+rVV10": {"zero-point_energy_above_the_free_gas's_eV": 0.12, "gas's_wavenumbers_per_cm": [150, 210, 260, 380, 790, 810, 1270, 1560, 1570, 3190, 3280, 3410], "gas's_bonds_Å": [1.027, 1.034, 1.035], "nearest_contacts_Å": "N···As 2.05, H···Se 2.49, H···Se 2.64, H···Se 2.65, H···Se 2.94, H···Se 3.16", "gas's_Bader_charge": 0.18, "from_its_centre_to_the_untouched_film's_nearest_atom_Å": 1.93, "film's_largest_move_Å": "Se 1.23", "film's_strain_energy_eV": 0.8, "film's_bonds_changed": {"broken": {"As–Se": 2}, "made": {"As–Se": 1}}, "gas's_atoms_from_its_centre_Å": "N 0.01 0.05 0.03; H -0.62 0.24 -0.77; H 0.92 -0.30 -0.32; H -0.41 -0.67 0.63", "film's_atoms_within_4_Å_of_that_centre": "As 0.23 1.74 1.18; Se -2.15 2.03 1.36; Se -0.16 -0.29 -3.32; Se 0.45 3.28 -0.61; Se 2.91 -1.79 -0.12; Se 0.94 -0.75 3.24; Se -2.73 1.67 -1.51; Se 2.99 1.11 -2.24; As 1.49 -3.61 0.68"}}, "cell 4": {"energy_above_the_free_gas_eV": {"r²SCAN+rVV10": -0.8, "rev-vdW-DF2": -0.76, "PBE0-D3(BJ)": -0.79, "r²SCAN": -0.56}, "r²SCAN+rVV10": {"zero-point_energy_above_the_free_gas's_eV": 0.09, "gas's_wavenumbers_per_cm": [90, 140, 150, 230, 490, 530, 1160, 1600, 1620, 3390, 3500, 3510], "gas's_bonds_Å": [1.022, 1.023, 1.023], "nearest_contacts_Å": "N···As 2.42, H···Se 2.96, H···As 3.10, H···Se 3.11, H···Se 3.11, H···Se 3.21", "gas's_Bader_charge": 0.11, "from_its_centre_to_the_untouched_film's_nearest_atom_Å": 2.76, "film's_largest_move_Å": "Se 0.78", "film's_strain_energy_eV": 0.2, "film's_bonds_changed": "none", "gas's_atoms_from_its_centre_Å": "N -0.06 0.01 -0.03; H -0.07 -0.90 0.44; H 0.69 0.00 -0.73; H 0.20 0.71 0.67", "film's_atoms_within_4_Å_of_that_centre": "As -2.33 0.40 -0.76; Se -1.21 1.90 -2.29; Se -2.09 -1.71 -1.91; Se 0.77 -1.16 3.26; Se 3.55 1.01 -0.10; As 1.04 3.67 0.25"}}, "cell 5": {"energy_above_the_free_gas_eV": {"r²SCAN+rVV10": -0.6, "rev-vdW-DF2": -0.57, "PBE0-D3(BJ)": -0.64, "r²SCAN": -0.36}, "r²SCAN+rVV10": {"zero-point_energy_above_the_free_gas's_eV": 0.09, "gas's_wavenumbers_per_cm": [120, 150, 200, 220, 480, 520, 1140, 1580, 1600, 3390, 3510, 3520], "gas's_bonds_Å": [1.021, 1.022, 1.022], "nearest_contacts_Å": "N···As 2.38, H···Se 2.79, H···Se 2.79, H···Se 3.11, H···Se 3.11, H···Se 3.12", "gas's_Bader_charge": 0.1, "from_its_centre_to_the_untouched_film's_nearest_atom_Å": 2.2, "film's_largest_move_Å": "Se 2.51", "film's_strain_energy_eV": 0.25, "film's_bonds_changed": "none", "gas's_atoms_from_its_centre_Å": "N -0.06 -0.01 0.03; H 0.66 0.14 0.74; H 0.20 -0.83 -0.51; H -0.03 0.80 -0.60", "film's_atoms_within_4_Å_of_that_centre": "As -2.25 0.02 0.96; Se 0.12 -2.98 1.28; Se -3.19 -0.25 -1.25; Se -2.09 -2.24 1.77; Se -0.07 -0.18 -3.55; Se 2.47 2.63 -0.17; Se -0.69 3.49 -0.90; Se 3.02 -2.14 -0.76; As -0.62 2.77 2.57"}}}, "notes_on_the_results": {"doubts": ["At cell 5's lowest site, the film has settled 0.05 eV below its first form, even with the gas taken out, so that energy counts from the settled film."]}, "run_times": ["r²SCAN+rVV10 relaxation and vibrations of the free gas, in VASP (4 atoms): 650 s on 16 vCPUs (Intel Xeon).", "single points in r²SCAN+rVV10, then rev-vdW-DF2, then r²SCAN, then PBE0-D3(BJ), in VASP, 17 runs (4 to 109 atoms): 165 to 11,150 s each on 16 vCPUs (AMD EPYC, Intel Xeon).", "r²SCAN+rVV10 relaxation of the film alone, in VASP, 14 runs (105 atoms): 511 to 2,724 s each on 16 vCPUs (AMD EPYC, Intel Xeon).", "the search for sites and paths with the learned potential PET-MAD-S 1.6, 5 runs (109 atoms): 5,600 to 6,260 s each on 16 vCPUs (Intel Xeon).", "r²SCAN+rVV10 relaxation of the gas at a site, in VASP, 20 runs (109 atoms): 459 to 1,573 s each on 16 vCPUs (AMD EPYC, Intel Xeon).", "r²SCAN+rVV10 search for the saddle at a top, in VASP, 57 runs (109 atoms): 784 to 11,100 s each on 16 vCPUs (AMD EPYC, Intel Xeon).", "r²SCAN+rVV10 relaxations from both sides of the highest top, in VASP, 5 runs (109 atoms): 3,353 to 5,673 s each on 16 vCPUs (AMD EPYC, Intel Xeon).", "single points in r²SCAN+rVV10, in VASP, 10 runs (105 atoms): 837 to 1,892 s each on 16 vCPUs (AMD EPYC, Intel Xeon).", "r²SCAN+rVV10 vibrations of the gas in the held film, in VASP, 10 runs (109 atoms): 2,497 to 5,769 s each on 16 vCPUs (AMD EPYC, Intel Xeon)."]}